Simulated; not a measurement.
{"formula": "Na4Mn3USe8", "space_group": "R-3m", "property": "relaxed structure and formation energy", "method": {"name": "r²SCAN", "program": "dft", "known_error": "On compounds of Pa to Cm in our tests, with or without rVV10, it missed over 50 measured formation enthalpies by 0.07 to 0.08 eV per atom and 147 volumes by 2.2% on average. Its competing phases and elements may have used any of our builds. Put on one zero, their energies agreed within 0.13 meV per atom in nine of ten, but about one magnetic run in fifty ended in another state."}, "notes": ["A learned potential took the relaxation's first steps, and DFT finished it. No distortion of lower symmetry was looked for, except any that an order of spins or orbitals brings, so the crystal may be unstable against one.", "The values with spin–orbit coupling rest on a further run, with no atom moved and the spins started along c. All the others leave it out. With Pa to Cm we haven't tested the coupling's effect on the formation energy against measurement, and it can differ much between functionals and between programs.", "The hull is built from a list of measured and predicted phases of these elements, in the same method. Most of those were relaxed by a learned potential and then loosely by DFT, which in a few left the potential's cell as it was.", "In our tests the cohesive energies of 22 transition metals missed by 0.4 eV per atom on average, and a compound carries its elements' errors in proportion.", "In our tests the cohesive energies of Th to Cm missed by up to 1 eV per atom.", "The states at the Fermi level are averaged over about 0.1 eV.", "A label such as Na1 counts that element's sites, in the structure's order.", "Our list of phases has no other structure of this formula, so none was compared.", "A partly filled 5f shell has several states in r²SCAN, and a calculation can end in one that is up to 0.1 eV per atom above the lowest, with another gap and another ranking of the magnetic orders.", "The moments on uranium are the spins alone, without the orbital moment, which opposes the spin and is usually as large or larger. The real moments on uranium, and their order, may be quite different, or they may vanish.", "Uranium has no stable isotope, so this crystal is radioactive.", "r²SCAN puts the filled 5f levels of uranium too high and the empty ones too low, which can close a gap.", "Without a U, r²SCAN can turn an insulating sulfide or selenide with moments into a metal, as r²SCAN did GaV₄S₈ in our tests, though most such metals had no gap in HSE06 either.", "r²SCAN can give a metal moments that are too large, or that the real one lacks, and can choose the wrong order."], "caution": "Some of these results are doubtful; see the notes after them.", "values": {"formation_energy_eV_per_atom": -1.202, "energy_above_hull_meV_per_atom": 19, "cohesive_energy_eV_per_atom": 3.68, "band_gap_eV": 0.0, "states_at_fermi_level_per_eV_per_atom": 0.14, "unenhanced_sommerfeld_coefficient_mJ_per_K2_per_mol_of_atoms": 0.34, "density_g_per_cm3": 5.08, "volume_Å3_per_atom": 23.03, "magnetic_order": "antiferromagnetic", "kind_of_order_is_decided_in_this_method": false, "net_moment_μB_per_formula_unit": 0.0, "formation_energy_with_spin_orbit_eV_per_atom": -1.208, "band_gap_with_spin_orbit_eV": 0.0, "states_at_fermi_level_with_spin_orbit_per_eV_per_atom": 0.15, "dimensions_of_bonding": 3, "is_polar": false, "nearest_neighbours_Å": {"Mn–Se": 2.64, "U–Se": 2.76, "Na–Se": 2.95}, "neighbours": {"Na1": "6 Se at 2.95 Å [NaSe₆ octahedron, angles 82 to 98°]", "Na2": "6 Se (4 at 2.97 and 2 at 3.08 Å) [NaSe₆ octahedron, angles 81 to 99°]", "Mn": "6 Se (2 at 2.64 and 4 at 2.74 Å) [MnSe₆ octahedron, angles 86 to 94°]", "U": "6 Se at 2.76 Å [USe₆ octahedron]", "Se1": "3 Mn at 2.64 Å and 3 Na at 3.08 Å", "Se2": "2 Mn at 2.74 Å, 1 U at 2.76 Å and 3 Na (1 at 2.95 and 2 at 2.97 Å)"}, "shortest_distances_of_other_pairs_Å": {"Na–Na": 3.92, "Mn–Mn": 3.92, "Mn–U": 3.92}, "lowest_mixture_of_other_formulas": [{"formula": "Na3Mn2USe6", "space_group": "C2/m", "share_of_atoms": 0.75, "formation_energy_eV_per_atom": -1.291, "structure_is_from": "Alexandria"}, {"formula": "NaMnSe2", "space_group": "R-3m", "share_of_atoms": 0.25, "formation_energy_eV_per_atom": -1.007, "structure_is_by_analogy": true}], "energy_above_that_mixture_meV_per_atom": 19}, "structure": {"cell": {"a": 7.836, "c": 20.789}, "sites": [["Na", "3a", 0, 0, 0], ["Na", "9e", 0.5, 0, 0], ["Mn", "9d", 0.5, 0, 0.5], ["U", "3b", 0, 0, 0.5], ["Se", "6c", 0, 0, 0.2325], ["Se", "18h", 0.1654, 0.8346, 0.092]], "relaxed_in": "r²SCAN", "before_relaxation": {"source": "a calculated one from the Alexandria database", "space_group": "R-3m", "cell": {"a": 7.847, "c": 20.924}, "sites": [["Na", "3a", 0, 0, 0], ["Na", "9e", 0.5, 0, 0], ["Mn", "9d", 0.5, 0, 0.5], ["U", "3b", 0, 0, 0.5], ["Se", "6c", 0, 0, 0.2325], ["Se", "18h", 0.163, 0.837, 0.0936]]}}, "notes_on_the_results": {"notes": ["Through its 6 Se, Na1 shares edges with 6 Na and 6 Mn, and corners with 6 U. Through its 6 Se, Na2 shares edges with 6 Na, 4 Mn and 2 U, and corners with 6 Mn. Through its 6 Se, Mn shares edges with 6 Na, 4 Mn and 2 U, and corners with 6 Na. Through its 6 Se, U shares edges with 6 Na and 6 Mn, and corners with 6 Na.", "The formation energy is relative to bcc Na, antiferromagnetic δ-Mn (lower in r²SCAN than its usual form), α-U and trigonal Se.", "The magnetic order is undecided, since the lowest states are too close to rank with confidence."]}, "run_times": {"relaxation_and_ground_state": ["The learned potential PET-OMat, first guess at the structure, which DFT may not use (16 atoms): 9 s on 4 vCPUs (Intel Xeon).", "r²SCAN single point (16 atoms, 3×3×3 k-mesh, spin-polarised): 63 s on 4 vCPUs (Intel Xeon).", "r²SCAN single point, 7 runs (spin-polarised): from 25 s (16 atoms, 5×5×5 k-mesh, light settings) to 8.4 min (16 atoms, 784 k-points) on 16 vCPUs (Intel Xeon), summing to 22 min.", "r²SCAN single point (16 atoms, 700 k-points, spin-polarised): 21 min on 32 vCPUs (Intel Xeon).", "r²SCAN relaxation, 4 runs (spin-polarised): from 52 s (16 atoms, 5×5×5 k-mesh, 5 steps) to 41 min (16 atoms, 784 k-points, 12 steps) on 16 vCPUs, summing to 49 min.", "r²SCAN relaxation (16 atoms, 700 k-points, spin-polarised, 15 steps): 2.3 h on 32 vCPUs (AMD EPYC).", "r²SCAN single point, 9 runs (spin-polarised): from 8 s (16 atoms, 5×5×5 k-mesh, light settings) to 2.7 min (32 atoms, 392 k-points) on 16 vCPUs, summing to 7.2 min.", "r²SCAN single point with band energies (32 atoms, 392 k-points, bands at 56 k-points, spin-polarised): 4.0 min on 16 vCPUs (Intel Xeon).", "r²SCAN single point with density of states (32 atoms, 32 k-points, 256-point k-mesh for the density of states, spin-polarised): 60 s on 16 vCPUs (Intel Xeon).", "r²SCAN+SOC single point with density of states (32 atoms, 32 k-points, 256-point k-mesh for the density of states): 9.2 min on 16 vCPUs (Intel Xeon).", "Together these used 109 vCPU-hours."]}}